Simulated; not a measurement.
{"formula": "Mg4P6N12S", "space_group": "I-43m", "property": "electronic permittivity and Born charges", "method": {"name": "HSE06 perturbation theory, with the ions held, on the structure from r²SCAN", "program": "dft", "known_error": "In our tests of HSE06 on 19 crystals without moments, the electronic permittivity was typically 2% from the measured one, and at worst 35% too low."}, "notes": ["Those differ slightly, which adds to the error of any difference between the runs, and can by itself fail a check.", "The indices and the reflectance, at normal incidence, hold well below the gap and above the vibrations, and the polarisability is by Clausius and Mossotti's relation.", "Tensors have x along a and y in the plane of a and b, and a Born tensor is that of the atom at its site's listed position, with a row for each direction of the field.", "The structure's stability wasn't tested in HSE06.", "The remaining notes are on the crystal's structure and ground state.", "The gap in r²SCAN is typically 20 to 30% too narrow, by our tests."], "caution": "Some of these results are doubtful; see the notes after them.", "values": {"electronic_permittivity": 3.6, "refractive_index": 1.9, "principal_refractive_indices": [1.898, 1.898, 1.898], "birefringence": 0.0, "reflectance_below_the_gap": 0.096, "electronic_polarisability_Å3_per_formula_unit": 31.5, "electronic_permittivity_tensor": [[3.6, 0, 0], [0, 3.6, 0], [0, 0, 3.6]], "born_charges_e": [{"site": "Mg", "mean": 2.01, "tensor": [[2.01, 0.04, 0.04], [0.04, 2.01, 0.04], [0.04, 0.04, 2.01]]}, {"site": "P", "mean": 3.86, "tensor": [[4.27, 0, 0], [0, 3.65, 0.53], [0, -0.53, 3.65]]}, {"site": "N", "mean": -2.46, "tensor": [[-2.68, 1.05, 0.19], [1.05, -2.68, 0.19], [0.01, 0.01, -2.02]]}, {"site": "S", "mean": -1.65}]}, "structure": {"cell": {"a": 8.285}, "sites": [["Mg", "8c", 0.1713, 0.1713, 0.1713], ["P", "12d", 0.25, 0.5, 0], ["N", "24g", 0.1428, 0.1428, 0.4173], ["S", "2a", 0, 0, 0]], "relaxed_in": "r²SCAN", "starting_structure": "a measured one from the Crystallography Open Database"}, "ground_state": {"method": "r²SCAN", "program": "dft", "energy_above_hull_meV_per_atom": 0, "magnetic_order": "none"}, "notes_on_the_results": {"notes": ["The field's k-mesh was a little too coarse. So HSE06's response is corrected by two thirds of the change that r²SCAN shows from that mesh to a converged one, since HSE06's electronic permittivity changed by about that share in our tests. Uncorrected, the mean electronic permittivity is 3.57."]}, "run_times": {"this_property": ["HSE06 single point (23 atoms, 2×2×2 k-mesh): 12 s on 16 vCPUs (AMD EPYC).", "HSE06 DFPT permittivity and Born charges with their ground state (23 atoms, 2×2×2 k-mesh): 2.2 min on 16 vCPUs (AMD EPYC).", "r²SCAN DFPT permittivity and Born charges with their ground state (23 atoms, 2×2×2 k-mesh): 39 s on 4 vCPUs (AMD EPYC).", "r²SCAN DFPT permittivity and Born charges with their ground state (23 atoms, 32 k-points, further k-points of its own for the field's response): 8 s on 16 vCPUs (AMD EPYC).", "Together these used 43 vCPU-minutes."]}}